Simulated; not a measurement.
{"formula": "La4YN5", "space_group": "I4", "property": "band gap", "method": {"name": "HSE06, without phonons or spin–orbit coupling, but for the values that name the coupling", "program": "dft", "known_error": "In our tests on 150 semiconductors to which it gave 1 to 4 eV, HSE06 missed the measured gap by 0.3 eV on average, and was up to about 1 eV too narrow in ionic ones."}, "notes": ["In our tests on 16 gaps under 4 eV, HSE06 with the coupling was 0.2 eV narrower than measured on average, and it can be 1 eV narrower in an ionic crystal.", "Coordinates of k are in the reciprocal axes of the conventional cell."], "structure": {"cell": {"a": 8.135, "c": 5.432}, "sites": [["La", "8c", 0.1026, 0.2982, 0], ["Y", "2a", 0, 0, 0.4945], ["N", "2a", 0, 0, 0.0728], ["N", "8c", 0.0954, 0.2893, 0.5419]], "relaxed_in": "r²SCAN", "starting_structure": "a calculated one from the Alexandria database"}, "values": {"band_gap_eV": 1.02, "gap_type": "direct", "valence_top_at": "zone-boundary point k = (1, 0, 0)", "conduction_bottom_at": "zone-boundary point k = (1, 0, 0)", "least_direct_gap_eV": 1.02, "band_gap_with_spin_orbit_eV": 0.93}, "ground_state": {"method": "r²SCAN", "program": "dft", "energy_above_hull_meV_per_atom": 31, "band_gap_eV": 0.55, "magnetic_order": "none"}, "notes_on_the_results": {"notes": ["The gap with spin–orbit coupling is HSE06's, less the 0.09 eV that the coupling takes from the gap in r²SCAN on this structure."]}, "run_times": {"this_property": ["HSE06 single point with band energies (10 atoms, 5×5×5 k-mesh, bands at 6 k-points): 42 s on 16 vCPUs (AMD EPYC).", "r²SCAN+SOC single point with band energies (10 atoms, 96 k-points, with a search for the band edges over many further k-points): 30 s on 16 vCPUs (AMD EPYC).", "Together these used 19 vCPU-minutes.", "Of these, the runs added for a study of the band edges with spin–orbit coupling (methods run: r²SCAN+SOC) used 8.0 vCPU-minutes.", "A calculation may also rest on runs that weren't added for it."]}}